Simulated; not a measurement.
{"formula": "K3Ba2TcO6", "space_group": "C2/m", "property": "effective masses", "method": {"name": "r²SCAN without spin–orbit coupling or phonons, as the bare bands' conductivity masses, averaged over each edge's carriers at 300 K", "program": "The DFT code and BoltzTraP2 26.3.1"}, "notes": ["A carrier's mass is the harmonic mean over directions.", "The distance to the next band is the least at one k-point, among the states within 0.1 eV of the edge.", "The moments are held in their order, which a real crystal may have lost at 300 K. Another order, even of nearly the same energy, can halve or double a heavy mass.", "Values are capped at 50 mₑ. A heavier mass is only rough, and the interpolation's noise can make it far too light.", "The remaining notes are on the crystal's structure and ground state.", "r²SCAN can choose the wrong magnetic order, or give one to a crystal that really has none."], "caution": "Some of these results are doubtful; see the notes after them.", "structure": {"cell": {"a": 6.323, "b": 11.054, "c": 6.453, "beta": 109.72}, "sites": [["K", "2a", 0, 0, 0], ["K", "4g", 0, 0.3484, 0], ["Ba", "4h", 0, 0.1672, 0.5], ["Tc", "2d", 0, 0.5, 0.5], ["O", "4i", 0.2891, 0, 0.6884], ["O", "8j", 0.1898, 0.3726, 0.6906]], "relaxed_in": "r²SCAN", "starting_structure": "a calculated one from the Alexandria database"}, "values": {"electron_mass_mₑ": 12, "electron_masses_by_direction_mₑ": {"along b": 7.8, "normal to the bc plane": 11, "along c": 34}, "electron_density_of_states_mass_mₑ": 6.5, "effective_density_of_conduction_states_at_300_K_per_cm3": 4.2e+20, "distance_to_the_next_conduction_band_of_its_spin_eV": 0.77, "hole_mass_mₑ": 5.9, "hole_masses_by_direction_mₑ": {"along a": 2.7, "along b": 7.1, "normal to the ab plane": "over 50"}, "hole_density_of_states_mass_mₑ": 5.7, "effective_density_of_valence_states_at_300_K_per_cm3": 3.4e+20, "distance_to_the_next_valence_band_of_its_spin_eV": 0.05}, "ground_state": {"method": "r²SCAN", "program": "dft", "energy_above_hull_meV_per_atom": 43, "magnetic_order": "antiferromagnetic"}, "notes_on_the_results": {"notes": ["Holes: 2.72 mₑ along a, 7.07 along b and 530 normal to the ab plane, with a harmonic mean of 5.87. Their density-of-states mass, with all bands and valleys, is 5.70 mₑ. At the edge's own wavevector, the next band of its spin lies 0.26 eV lower. Among the states within 0.1 eV of the edge, that vertical distance falls to about 0.05 eV.", "The gap of these bands, 0.36 eV, is well under HSE06's, 1.65, but HSE06 can overstate the gaps of such compounds, so either may be the nearer.", "The real crystal may be a metal, without these band edges.", "The magnetic cell is twice as large as the crystal's primitive cell. That folds the bands, so the next band can be the same one, brought from another wavevector.", "The remaining notes are on the crystal's structure and ground state.", "Without a U, the gap in r²SCAN of a compound with moments on an open d shell can be several times too narrow."], "on_the_method": {"known_error": "We have no test on magnets or on bands as narrow as its electrons' and holes', whose masses depend strongly on the functional, and whose real carriers often hop as small polarons."}}, "run_times": {"this_property": ["r²SCAN single point with band energies, 5 runs (24 atoms, 96 k-points, spin-polarised): from 68 s (bands at 44 k-points) to 2.0 min (bands at 320 k-points) on 16 vCPUs (Intel Xeon), summing to 7.4 min.", "BoltzTraP2, band interpolation and Boltzmann transport (24 atoms, 6 bands, 294 irreducible k-points): 4 s on 4 vCPUs (Intel Xeon).", "Together these used 2.0 vCPU-hours."]}}